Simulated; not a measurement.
{"material": "amorphous SiO₂/largely crystalline HfO₂ with an oxide layer of 50% Sn and 50% Te", "family": "dipole layers between amorphous silica and largely crystalline hafnia", "design": {"dopant": "Sn", "codopant": "Te", "share": 50}, "added_cations_1e14_per_cm2": {"Sn": 3.63, "Te": 3.63}, "method": "Learned potentials made this structure. NEP89 quenched the two films, and PET-MAD relaxed them, and then, with every mass set to 25 u, melted the middle of the stack at 5000 K, held it at 3200 K for 4.5 ps, cooled it to 1400 K in 9 ps and then to 100 K, and relaxed it. r²SCAN at 500 eV (PAW, Γ point, dipole correction) then relaxed it for up to 12 steps, towards 0.12 eV/Å. Atoms tagged 0 stayed where the potentials put them, and those tagged 2 moved as one body. The undoped stacks' and crystalline oxides' values were calculated beforehand in the DFT code, with the same PAW files. A threshold shift is the vacuum step of a blank, which is the same stack with a layer of HfO₂, less this stack's.", "check_against_measurements": "This method missed its check: for six elements, differences between mean shifts were 0.32 V off, where 0.25 was allowed and predicting no change gives 0.44. That supports a large change's direction, and not its size. The other quantities are unchecked. No measured shift was compared for Sn. No measured shift was compared for Te.", "limits": "There is no silicon channel, gate metal or fixed charge, and the layer was put at the interface by hand. The potentials have no explicit long-range electrostatics. PET-MAD's energies favour large dipoles more than r²SCAN's do, so it probably exaggerates differences between layers. The slab's free faces can set its gap. The melt's height is fixed by an assumed volume for each oxide, which the added thickness mostly repeats.", "note": "This is one small glass. Its step scatters from glass to glass by 0.6 to 1.2 V, depending on the layer, so only the mean of many is a prediction. A state's shares are as the DFT code divides it among the atoms, and another division would give other shares.", "zero_of_the_shifts": "The blank only adds HfO₂ to HfO₂, which should shift nothing, yet its vacuum step lies 0.26 ± 0.05 V from that of the stack with no layer, for an unknown cause. So the zero of these shifts is unsure by about that much, and those from the blank were mostly more negative than the measured ones.", "threshold_shift_of_all_cells_V": {"mean": -0.39, "standard_error": 0.078, "cells": 126, "mean_from_the_stack_with_no_layer": -0.134}, "r2SCAN": {"vacuum_step_hafnia_less_silica_eV": -0.421, "slab_gap_eV": 3.133, "highest_filled_state_shares": {"O": 0.95, "Si": 0.0, "Hf": 0.05, "Sn": 0.0, "Te": 0.0}, "lowest_empty_state_shares": {"O": 0.5, "Si": 0.02, "Hf": 0.03, "Sn": 0.17, "Te": 0.29}, "threshold_shift_V": -0.595, "largest_force_left_eV_per_angstrom": 4.323, "dopants": {"Sn": {"effective_coordination_number": 5.43, "oxygen_bond_angstrom": 2.048, "share_of_its_oxygens_on_Si": 0.32, "share_of_its_oxygens_on_Hf": 0.53}, "Te": {"effective_coordination_number": 3.14, "oxygen_bond_angstrom": 1.891, "share_of_its_oxygens_on_Si": 0.25, "share_of_its_oxygens_on_Hf": 0.33}}, "Si_O_Si_bridges": 42, "oxygens_on_one_Si": 12, "O_O_bonds": 0}, "structure_from_the_learned_potentials": {"cell_angstrom": [10.5, 10.5, 30.0], "elements": "O Si O O O Si Si Si Si O O Si O O O O Si O O O O O O Si O Si O O O O O Si O O O O Si O O Si O O Si O Si Si O O O Si Si Si Si O Si Si O Si O O O Si Si O O O O O O O O O O Hf O O O Hf Hf Hf O O O Hf O O O O Hf Hf Hf Hf O Hf Hf O O O O O Hf Hf O O O Hf Hf Hf O O O O O O O Hf O O O O O O O Hf O O Hf Hf Hf O O Hf O O O O Hf O O O O O O Hf O Sn O O Te O Te Sn O O Te O O O Te O O Sn O O Sn O O O", "tags": "100111011111110000011000110101110111101010111000010100011101000001110001222211122121211111112122112221212221222211121112211212122111221122112212111111111111111111111111", "positions_angstrom": [[5.371, 8.826, 12.46], [4.524, 10.298, 5.986], [1.972, 4.996, 6.532], [3.44, 0.213, 9.908], [1.39, 4.834, 10.406], [9.277, 2.463, 13.538], [3.104, 3.962, 7.102], [3.069, 6.329, 14.953], [6.314, 9.205, 11.189], [0.028, 7.577, 13.215], [6.818, 4.491, 10.931], [1.594, 7.509, 12.699], [9.649, 5.756, 15.673], [5.145, 2.299, 10.843], [4.598, 0.019, 7.624], [3.506, 0.895, 5.323], [0.924, 6.164, 6.998], [7.426, 4.479, 6.379], [9.435, 8.549, 8.696], [2.138, 1.419, 15.844], [6.989, 0.146, 11.637], [1.912, 10.171, 6.928], [0.801, 6.593, 8.567], [9.848, 1.529, 6.33], [4.369, 10.261, 15.504], [4.284, 3.665, 14.279], [3.828, 8.836, 5.762], [9.614, 9.955, 12.124], [4.62, 3.964, 6.435], [0.308, 2.226, 14.055], [7.43, 6.542, 9.172], [0.748, 6.301, 10.137], [3.237, 8.404, 8.281], [5.332, 3.806, 13.037], [4.164, 5.144, 14.976], [4.095, 4.726, 10.977], [3.727, 1.437, 10.951], [7.57, 10.186, 7.58], [9.004, 1.957, 12.015], [2.565, 8.672, 6.806], [2.254, 6.285, 13.548], [9.697, 3.078, 6.737], [5.386, 3.818, 11.407], [7.682, 8.354, 10.864], [8.574, 7.538, 9.776], [2.15, 1.126, 6.206], [9.974, 0.565, 7.644], [9.91, 5.659, 6.614], [6.497, 2.114, 6.967], [2.843, 4.16, 10.096], [7.138, 0.727, 6.396], [8.556, 0.516, 11.423], [8.919, 4.444, 7.085], [8.658, 4.427, 8.704], [4.135, 9.626, 8.909], [7.276, 4.936, 9.412], [5.42, 9.132, 9.814], [1.569, 2.704, 14.984], [6.092, 4.233, 8.582], [2.256, 8.918, 13.072], [2.488, 2.455, 7.102], [8.942, 10.105, 8.462], [6.124, 3.7, 7.038], [1.508, 7.546, 6.324], [8.492, 1.073, 5.551], [1.2, 3.806, 16.088], [8.827, 0.404, 9.855], [1.62, 7.28, 11.105], [3.309, 4.565, 8.568], [6.03, 0.002, 5.45], [0.724, 1.404, 5.473], [2.641, 2.59, 10.507], [3.632, 2.772, 22.859], [5.382, 3.888, 23.14], [0.135, 5.299, 22.658], [5.375, 5.259, 24.609], [8.948, 6.793, 20.655], [7.012, 0.068, 20.612], [7.118, 5.455, 20.531], [7.135, 1.306, 24.25], [7.133, 0.049, 22.668], [1.892, 9.414, 20.983], [1.881, 0.009, 24.622], [3.986, 9.685, 13.601], [7.13, 8.023, 22.851], [5.296, 9.297, 21.003], [1.802, 6.63, 20.587], [10.279, 1.964, 20.137], [5.445, 7.989, 19.348], [3.568, 0.055, 20.419], [8.722, 7.963, 18.961], [5.431, 2.836, 19.388], [3.62, 5.299, 22.659], [0.148, 5.629, 20.496], [8.886, 3.887, 23.143], [8.879, 5.262, 24.61], [7.342, 4.014, 15.872], [3.634, 1.69, 18.592], [8.888, 0.01, 24.62], [5.383, 0.01, 24.623], [5.38, 9.14, 23.15], [3.492, 5.618, 20.482], [3.629, 0.048, 22.666], [5.463, 8.146, 17.228], [0.135, 2.772, 22.861], [3.626, 6.55, 24.244], [1.883, 3.89, 23.147], [0.293, 0.08, 20.535], [0.134, 0.05, 22.662], [0.128, 8.024, 22.854], [5.386, 2.452, 24.67], [1.875, 7.703, 24.674], [8.902, 4.233, 20.927], [7.089, 4.108, 18.976], [9.049, 2.188, 17.35], [3.634, 1.303, 24.25], [7.494, 1.739, 19.769], [5.878, 1.935, 17.502], [10.302, 6.625, 18.468], [1.885, 2.452, 24.677], [5.38, 7.7, 24.672], [5.298, 6.575, 20.798], [8.128, 8.505, 14.015], [7.127, 6.553, 24.239], [3.71, 0.789, 12.45], [7.125, 5.298, 22.654], [8.883, 2.998, 19.182], [8.88, 9.14, 23.146], [0.134, 1.301, 24.25], [7.055, 6.771, 18.98], [2.738, 3.233, 13.964], [1.91, 2.774, 19.452], [7.136, 2.773, 22.856], [8.876, 7.702, 24.671], [3.777, 6.857, 18.711], [1.771, 4.12, 21.0], [1.878, 9.14, 23.147], [3.628, 8.023, 22.86], [10.1, 9.57, 18.701], [5.506, 4.067, 21.027], [1.879, 5.26, 24.62], [8.884, 2.453, 24.677], [8.931, 9.662, 20.979], [0.128, 6.554, 24.244], [3.606, 4.03, 19.2], [4.078, 1.339, 16.646], [3.887, 9.469, 18.718], [2.15, 1.431, 20.849], [9.792, 9.211, 13.856], [0.351, 4.171, 18.755], [0.404, 10.462, 17.171], [0.524, 5.389, 17.077], [1.624, 9.083, 16.74], [1.327, 0.832, 18.518], [6.822, 8.678, 15.914], [7.314, 10.431, 16.347], [8.295, 7.994, 16.876], [8.993, 4.08, 13.516], [8.126, 5.248, 14.746], [5.219, 1.275, 20.63], [3.758, 7.794, 15.122], [7.429, 1.958, 16.243], [2.159, 6.374, 16.348], [9.684, 6.595, 10.513], [3.365, 8.164, 17.194], [7.1, 9.297, 19.105], [4.901, 2.564, 15.265], [8.261, 1.635, 14.462]]}, "structure_after_r2SCAN": {"cell_angstrom": [10.5, 10.5, 30.0], "elements": "O Si O O O Si Si Si Si O O Si O O O O Si O O O O O O Si O Si O O O O O Si O O O O Si O O Si O O Si O Si Si O O O Si Si Si Si O Si Si O Si O O O Si Si O O O O O O O O O O Hf O O O Hf Hf Hf O O O Hf O O O O Hf Hf Hf Hf O Hf Hf O O O O O Hf Hf O O O Hf Hf Hf O O O O O O O Hf O O O O O O O Hf O O Hf Hf Hf O O Hf O O O O Hf O O O O O O Hf O Sn O O Te O Te Sn O O Te O O O Te O O Sn O O Sn O O O", "tags": "100111011111110000011000110101110111101010111000010100011101000001110001222211122121211111112122112221212221222211121112211212122111221122112212111111111111111111111111", "positions_angstrom": [[5.397, 8.904, 12.411], [4.524, 10.298, 5.986], [1.972, 4.996, 6.532], [3.444, 0.241, 9.876], [1.381, 4.862, 10.42], [9.384, 2.609, 13.41], [3.104, 3.962, 7.102], [3.09, 6.437, 14.865], [6.354, 9.274, 11.158], [0.038, 7.677, 13.17], [6.816, 4.552, 10.922], [1.594, 7.565, 12.621], [9.274, 6.201, 15.528], [5.139, 2.368, 10.8], [4.598, 0.019, 7.624], [3.506, 0.895, 5.323], [0.924, 6.164, 6.998], [7.426, 4.479, 6.379], [9.435, 8.549, 8.696], [2.151, 1.888, 15.951], [7.051, 0.206, 11.601], [1.912, 10.171, 6.928], [0.801, 6.593, 8.567], [9.848, 1.529, 6.33], [3.905, 10.384, 15.388], [4.33, 3.722, 14.279], [3.828, 8.836, 5.762], [9.762, 10.114, 12.042], [4.62, 3.964, 6.435], [0.41, 2.285, 13.896], [7.432, 6.563, 9.131], [0.724, 6.312, 10.132], [3.237, 8.404, 8.281], [5.355, 3.9, 13.015], [4.124, 5.194, 14.998], [4.085, 4.782, 10.965], [3.722, 1.498, 10.881], [7.57, 10.186, 7.58], [9.035, 2.078, 11.903], [2.565, 8.672, 6.806], [2.316, 6.36, 13.423], [9.697, 3.078, 6.737], [5.375, 3.878, 11.393], [7.692, 8.375, 10.851], [8.568, 7.55, 9.764], [2.15, 1.126, 6.206], [9.974, 0.565, 7.644], [9.91, 5.659, 6.614], [6.497, 2.114, 6.967], [2.835, 4.205, 10.095], [7.138, 0.727, 6.396], [8.616, 0.605, 11.385], [8.919, 4.444, 7.085], [8.658, 4.427, 8.704], [4.135, 9.626, 8.909], [7.274, 4.96, 9.395], [5.446, 9.171, 9.79], [1.563, 2.989, 14.851], [6.092, 4.233, 8.582], [2.232, 9.004, 12.936], [2.488, 2.455, 7.102], [8.942, 10.105, 8.462], [6.124, 3.7, 7.038], [1.508, 7.546, 6.324], [8.492, 1.073, 5.551], [0.933, 4.26, 15.619], [8.827, 0.438, 9.816], [1.593, 7.346, 11.029], [3.309, 4.565, 8.568], [6.03, 0.002, 5.45], [0.724, 1.404, 5.473], [2.63, 2.629, 10.448], [3.614, 3.492, 22.54], [5.364, 4.609, 22.821], [0.117, 6.019, 22.339], [5.357, 5.98, 24.29], [8.943, 7.502, 20.402], [6.969, 0.777, 20.311], [7.107, 6.154, 20.22], [7.117, 2.026, 23.93], [7.114, 0.769, 22.348], [1.929, 10.126, 20.629], [1.863, 0.729, 24.302], [3.941, 9.768, 13.463], [7.111, 8.743, 22.531], [5.204, 10.014, 20.621], [1.715, 7.361, 20.271], [10.297, 2.631, 19.722], [5.478, 8.712, 18.996], [3.52, 0.856, 20.09], [8.741, 8.675, 18.739], [5.37, 3.588, 19.146], [3.602, 6.02, 22.339], [0.098, 6.307, 20.168], [8.867, 4.607, 22.824], [8.86, 5.982, 24.291], [7.094, 4.314, 15.305], [3.578, 2.49, 18.462], [8.869, 0.73, 24.3], [5.364, 0.73, 24.304], [5.361, 9.86, 22.831], [3.43, 6.401, 20.199], [3.611, 0.768, 22.347], [5.51, 8.59, 16.904], [0.116, 3.492, 22.541], [3.607, 7.271, 23.924], [1.864, 4.61, 22.827], [0.282, 0.762, 20.236], [0.116, 0.77, 22.343], [0.11, 8.744, 22.534], [5.368, 3.172, 24.35], [1.856, 8.423, 24.354], [8.886, 4.93, 20.582], [7.041, 4.823, 18.644], [8.837, 2.788, 17.052], [3.615, 2.023, 23.93], [7.511, 2.508, 19.685], [5.88, 2.383, 17.474], [10.144, 7.161, 18.124], [1.867, 3.172, 24.358], [5.362, 8.42, 24.352], [5.279, 7.301, 20.43], [8.2, 8.919, 13.852], [7.109, 7.273, 23.92], [3.683, 0.879, 12.377], [7.107, 6.018, 22.335], [8.823, 3.67, 18.839], [8.862, 9.86, 22.827], [0.116, 2.021, 23.931], [7.07, 7.502, 18.689], [2.806, 3.34, 13.849], [1.866, 3.472, 19.204], [7.118, 3.494, 22.537], [8.857, 8.422, 24.351], [3.652, 7.815, 18.475], [1.729, 4.858, 20.683], [1.86, 9.86, 22.828], [3.61, 8.743, 22.54], [10.114, 10.2, 18.448], [5.518, 4.807, 20.747], [1.861, 5.98, 24.301], [8.865, 3.173, 24.357], [8.897, 10.331, 20.658], [0.11, 7.274, 23.924], [3.591, 4.841, 18.935], [4.18, 1.421, 16.776], [4.06, 10.533, 18.025], [2.1, 2.165, 20.642], [9.953, 9.393, 13.781], [0.314, 4.752, 18.394], [0.515, 11.025, 16.939], [0.357, 5.864, 16.72], [1.487, 9.44, 16.537], [1.457, 1.266, 18.373], [6.844, 9.094, 15.61], [6.562, 10.928, 15.917], [8.422, 8.894, 16.606], [9.218, 4.246, 13.376], [8.093, 5.48, 14.288], [5.192, 2.003, 20.384], [3.854, 7.883, 14.902], [7.232, 2.352, 15.962], [2.081, 6.68, 16.138], [9.656, 6.582, 10.504], [3.413, 8.842, 16.756], [7.098, 10.027, 18.776], [4.934, 2.56, 15.202], [8.351, 1.848, 14.354]]}, "run_times": ["melt and quench of 2 cells with the learned potential PET-MAD, 64 runs (168 atoms): 2,907 to 5,144 s each on 4 vCPUs (AMD EPYC).", "r²SCAN relaxation, 128 runs (168 atoms): 144 to 926 s each on 16 vCPUs (AMD EPYC, Intel Xeon).", "HSE06 single point, 4 runs (168 atoms): 432 to 620 s each on 16 vCPUs (AMD EPYC)."]}